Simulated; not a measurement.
{"formula": "SmH2I", "space_group": "R-3m", "property": "band gap", "method": {"name": "HSE06, without phonons or spin–orbit coupling, but for the values that name the coupling", "program": "our DFT code", "known_error": "In our tests on six semiconductors with 4f electrons in the core, HSE06's gap was narrower than the measured one, mostly an edge of absorption, by 0.35 eV on average and by up to 0.6."}, "notes": ["HSE06's band edges were sought on its k-mesh, at points where the ground state's bands lie at or near their edges, and where its own levels pointed to a narrower gap. So a place that symmetry doesn't fix is usually taken from those bands, and is only rough.", "Real 4f levels can lie within the gap, and absorb light below it.", "Coordinates of k are in the reciprocal axes of the conventional cell.", "The remaining notes are on the crystal's structure and ground state.", "Sm is calculated as trivalent, with its 4f electrons held in the core, so their moment and levels are left out. Its PAW file is pslibrary's, regenerated with an added f projector that was set by agreement with VASP.", "Sm's empty 4f level may really lie below the conduction band, and narrow the gap.", "The ground state's values with spin–orbit coupling are our DFT code's without it, plus the changes that VASP finds in r²SCAN, since our DFT code can't add it with our PAW files that hold 4f electrons in the core."], "values": {"band_gap_eV": 2.32, "gap_type": "indirect", "valence_top_at": "Γ", "conduction_bottom_at": "near k = (0.1, 0.1, 0)", "least_direct_gap_eV": 2.64, "least_direct_gap_at": "Γ", "band_gap_with_spin_orbit_eV": 2.3, "least_direct_gap_with_spin_orbit_eV": 2.58}, "structure": {"cell": {"a": 3.932, "c": 33.446}, "sites": [["Sm", "6c", 0, 0, 0.118], ["H", "6c", 0, 0, 0.1865], ["H", "6c", 0, 0, 0.4562], ["I", "6c", 0, 0, 0.2808]], "relaxed_in": "r²SCAN+rVV10", "starting_structure": "a guess, made by putting other elements into another crystal's structure, and relaxing or resizing it with learned potentials"}, "ground_state": {"method": "r²SCAN+rVV10", "program": "our DFT code", "energy_above_hull_meV_per_atom": 0, "band_gap_eV": 1.92, "band_gap_with_spin_orbit_eV": 1.91, "magnetic_order_without_4f_moments": "none"}, "notes_on_the_results": {"notes": ["The gap with spin–orbit coupling is HSE06's, less the 0.02 eV that the coupling takes from the gap in VASP's r²SCAN on this structure. That is only an estimate. The least direct gap with it is estimated in the same way. The coupling can't be added in our DFT code, since our PAW files with 4f electrons in the core are only scalar-relativistic."]}, "run_times": {"this_property": ["Our DFT code, HSE06 single point with band energies (8 atoms, 100 k-points, bands at 2 k-points): 80 s on 16 vCPUs (Intel Xeon)."]}}